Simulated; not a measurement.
{"formula": "Mg3Ta2O8", "space_group": "C2/c", "property": "surface energy and band edges", "of": {"face": "(1 1 0)", "termination": "2 O, with Mg at 0.28 Å beneath it as cut"}, "method": {"name": "r²SCAN on a slab, with HSE06 for the band edges that are marked so", "program": "dft", "known_error": "In our tests on ten faces, ionisation energies were on average 0.4 eV off in HSE06 and 0.8 in r²SCAN, and up to 1.1 and 1.7 too low (MgO), and seven faces' affinities 0.3 and 0.4 eV off on average, and up to 0.9 and 1.2; the surface energy is untested."}, "notes": ["The band edges are the crystal's own, and leave out the face's states in the gap.", "The cut breaks 10.9 Mg–O (1.96 to 2.02 Å) bonds per nm², for the two new faces together.", "The slab is bare and stoichiometric. A learned potential (PET-OMat) chose its cut and starting positions, from which r²SCAN relaxed it, with its middle held. A reconstruction may have been missed.", "The values leave out spin–orbit coupling.", "The remaining notes are on the crystal's structure and ground state.", "In a wide-gap oxide of Ti, V, Nb, Ta, Mo or W, the gap in r²SCAN is typically 0 to 15% below the measured edge of absorption, by our tests."], "structure": {"cell": {"a": 8.895, "b": 8.407, "c": 9.479, "beta": 115.39}, "sites": [["Mg", "4e", 0, 0.2439, 0.25], ["Mg", "8f", 0.1576, 0.4708, 0.9941], ["Ta", "8f", 0.0821, 0.1421, 0.6271], ["O", "8f", 0.0358, 0.1002, 0.105], ["O", "8f", 0.0579, 0.3624, 0.582], ["O", "8f", 0.1488, 0.1423, 0.8548], ["O", "8f", 0.1966, 0.383, 0.3506]], "relaxed_in": "r²SCAN", "starting_structure": "a guess, made by putting other elements into another crystal's structure, and relaxing or resizing it with learned potentials", "slab": {"atoms": 78, "thickness_A": 17.4, "surface_cell": {"a": 6.12, "b": 9.48, "gamma": 71.8}}}, "values": {"surface_energy_J_per_m2": 0.88, "ionisation_energy_eV": 7.5, "electron_affinity_eV": 2.39, "ionisation_energy_hse06_eV": 8.29, "electron_affinity_hse06_eV": 2.03, "gap_at_face_eV": 4.8, "filled_surface_states_above_valence_top_eV": 0.31, "tensile_surface_stress_averaged_over_directions_N_per_m": 1.0, "outer_atoms_move_out_from_slab_middle_A": {"O": -0.15}}, "ground_state": {"method": "r²SCAN", "program": "dft", "energy_above_hull_meV_per_atom": 57, "magnetic_order": "none"}, "notes_on_the_results": {"notes": ["Relaxing forms new Mg–O bonds of 2.10 Å in place of severed ones."]}, "run_times": {"this_property": ["The learned potential PET-OMat, first guess at the structure, which DFT may not use (26 atoms): 10 s on 4 vCPUs (Intel Xeon).", "The learned potential PET-OMat, screening and relaxations of candidate slabs, 4 runs: from 5.3 min (at most 128 atoms, 1 face) to 14 min (at most 128 atoms, 14 faces) on 16 vCPUs (AMD EPYC), summing to 35 min.", "r²SCAN relaxation in a fixed cell, 8 runs (cell with vacuum): from 21 s (52 atoms, 6 k-points, 6 steps) to 1.9 min (156 atoms, 6 k-points, 8 steps) on 16 vCPUs (AMD EPYC), summing to 7.0 min.", "r²SCAN single point, 14 runs: from 9 s (52 atoms, 3×3×3 k-mesh) to 87 s (156 atoms, 9 k-points, cell with vacuum) on 16 vCPUs (AMD EPYC), summing to 8.1 min.", "r²SCAN single point, 2 runs (26 atoms): 16 s (54 k-points) and 22 s (60 k-points) on 4 vCPUs (AMD EPYC).", "r²SCAN single point with band energies, 4 runs (cell with vacuum): from 55 s (78 atoms, 12 k-points, bands at 17 k-points) to 3.6 min (156 atoms, 9 k-points, bands at 16 k-points) on 16 vCPUs (AMD EPYC), summing to 8.5 min.", "r²SCAN single point with band energies, 2 runs (26 atoms, bands at 1 k-point): 11 s (18 k-points) and 13 s (30 k-points) on 4 vCPUs (AMD EPYC).", "HSE06 single point with band energies (26 atoms, 18 k-points, bands at 3 k-points): 24 s on 16 vCPUs (AMD EPYC).", "HSE06 single point, 4 runs (cell with vacuum): from 56 s (52 atoms, 4 k-points) to 3.2 min (104 atoms, 4 k-points) on 16 vCPUs (AMD EPYC), summing to 7.3 min.", "Together these used 18 vCPU-hours.", "These runs were for 4 cuts of its faces together."]}}